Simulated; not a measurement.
{"material": "amorphous Nb₂O₅", "defect": "Ga in place of Nb", "method": "These results are calculated by density functional theory, in the hybrid HSE06 unless a key names another functional. The film is modelled by 6 periodic cells, with no surface, which were chosen from 8 for a low energy and a wide gap. First the learned potential PET-MAD-S 1.6 quenched them from the melt at about 60 K/ps, with springs to keep hot anions from pairing. r²SCAN then aged each by keeping whichever of over 100 local disturbances lowered it, and r²SCAN+rVV10 relaxed it to zero stress. Plain r²SCAN then relaxed its atoms once more. Each site is a random Nb atom of a cell. The film only relaxes about the defect, and isn't melted or annealed with it, so an impurity that was there during growth may be bonded otherwise. Our plane-wave PAW DFT code relaxed each charge at fixed volume and spin, first in r²SCAN (500 eV) from distorted starts and from the neighbouring charges' structures, and then in HSE06 (450 eV) from the best of those, at Γ. Spin–orbit coupling and zero-point motion are left out. Charged cells have Kumagai and Oba's correction, and vertical levels that of Gake et al., both in our own code, with the film's dielectric constants from perturbation theory in r²SCAN, at Γ in one to three of its cells.", "known_error": "In our tests, mostly on vacancies, H and main-group guests in oxides and nitrides, a site's thermodynamic level in HSE06 moved by 0.05 eV in VASP at the same structures (root mean square), by 0.2 in a cell four times as large, and by 0.2 with 60% more starts, which moved a mean of six sites by 0.1. Most hardly moved, and a few by 1 eV or more. Those starts moved HSE06's vertical levels by 0.4 eV, and formation energies in both HSE06 and r²SCAN by 0.2, apart from two sites in Si₃N₄. Where we compared them, HSE06's gaps of such cells lay from about 1.5 eV under measured ones (SiO₂ and AlN) to about 1 over (Nb₂O₅), so whether a level near an edge is in a real film's gap isn't settled.", "check_against_measurements": "In HSE06, eleven vertical levels in amorphous oxides were 0.9 eV from measured absorption, photoemission and detrapping energies (root mean square), which misses our bar of 0.6, though an absorption also has the attraction that these leave out. The error in a change was 1.2 eV, against 2.1 for predicting none. HSE06's thermodynamic levels in two silicate glasses failed against redox potentials in melts: under 80% of pairs were in order, and changes were worse than predicting none. A melt compensates each charge and these cells don't, and the errors follow the defect's charge, by about 1 eV for each unit.", "warnings": ["Some of these results are doubtful; see the notes after them."], "definitions": "A level is the Fermi level at which two relaxed charges are equal in energy, whatever barrier lies between them. A vertical level keeps the atoms of its first charge, and has no attraction between electron and hole. Each method's edges are its own highest filled and lowest empty levels of the same cell with nothing added. They can be tail states, and they and the film's own traps can lie on the miscoordinated atoms that a fast quench leaves. U is the level at which a charge gains an electron less that at which it loses one. It is given only at sites where every carrier is on or beside the defect, and the spin on the Ga changes in both steps with no bond between anions made or broken, so its mean needn't be the difference of the mean levels. A carrier counts as spread if under about half of it lies in a sphere of 15 atoms' volume. So small a cell can't hold a shallow, hydrogen-like state. A state with no unpaired electron is spin-restricted. Each method has its own state of each charge, which is the lowest that it found, except that one with a spread carrier has to be 0.7 eV lower to count, and one with a carrier trapped elsewhere 0.5 eV. Charges that weren't tried can be lower, as the film itself can trap further carriers. A bond is any contact within 0.45 Å of the covalent radii's sum that no third atom bridges at over 80°. Formation energies have the Fermi level at the method's own valence edge, and exchange atoms with α-Ga and bcc Nb. They leave out what the glass itself gained, where undoing the defect shows a gain. If the Ga held all the change, its formal valence would be the charge plus 5. An atom's spin or share is that in its Voronoi cell.", "charges_tried": ["0", "−1", "−2", "−3", "−4"], "site": "5 of 6", "place_angstrom": [9.08, 1.04, 11.5], "bonds_of_the_Nb_that_was_there_in_r2scan": "O at 1.71, O at 1.93, O at 1.97, O at 2.00, O at 2.04 Å", "the_host_cells_atoms_by_number_of_bonds_in_r2scan": {"Nb": {"4": 1, "5": 11, "6": 17, "7": 1}, "O": {"1": 2, "2": 53, "3": 20}}, "structure_before_relaxing_made_from_the_r2scan_host": {"lattice_angstrom": [[11.765, 0.346, 0.463], [0.338, 11.772, 0.193], [0.458, 0.195, 11.737]], "positions_angstrom": {"Nb1": [0.79, 10.2, 6.24], "Nb2": [12.47, 1.19, 11.89], "Nb3": [1.49, 6.69, 4.78], "Nb4": [5.29, 5.58, -1.07], "Nb5": [4.36, 4.09, 1.73], "Nb6": [7.55, 4.98, 6.65], "Nb7": [2.2, 2.2, 2.09], "Nb8": [11.24, 4.15, 4.34], "Nb9": [8.35, 6.76, 0.3], "Nb10": [4.8, 3.25, 8.21], "Nb11": [4.01, 11.77, 6.88], "Nb12": [5.08, 6.5, 4.51], "Nb13": [8.34, 4.84, 3.07], "Nb14": [8.82, 11.55, 6.56], "Nb15": [6.08, 11.18, 3.95], "Nb16": [5.52, 1.91, 11.16], "Nb17": [8.27, 1.8, 3.25], "Nb18": [3.33, 7.57, 1.54], "Nb19": [2.2, 5.88, 8.24], "Nb20": [0.61, 7.03, 11.44], "Nb21": [7.99, 2.19, 8.16], "Nb22": [2.38, 4.13, 10.76], "Nb23": [0.87, 10.51, 2.73], "Nb24": [4.65, 8.54, 8.69], "Nb25": [7.08, 8.17, 2.81], "Nb26": [10.36, 7.91, 3.52], "Nb27": [7.58, 8.54, 6.24], "Nb28": [1.49, 10.06, 9.87], "Nb29": [3.66, 10.77, 0.98], "O30": [5.0, 7.68, 2.79], "O31": [10.03, 5.67, 3.71], "O32": [2.4, 11.08, 11.59], "O33": [6.15, 8.44, 7.46], "O34": [8.79, 1.87, 9.79], "O35": [7.27, 10.56, 5.39], "O36": [6.18, 8.22, 4.78], "O37": [1.01, 4.97, 4.19], "O38": [5.41, 7.64, 10.11], "O39": [1.24, 6.86, 9.46], "O40": [8.56, 4.01, 7.96], "O41": [12.62, 10.05, 8.58], "O42": [7.14, 1.39, 11.82], "O43": [10.91, 3.61, 5.91], "O44": [2.01, 7.26, 0.27], "O45": [4.13, 2.13, 1.07], "O46": [5.83, 4.9, 9.09], "O47": [11.71, 11.99, 1.97], "O48": [2.35, 9.48, 2.19], "O49": [8.15, 4.3, 5.12], "O50": [5.01, 11.99, 11.35], "O51": [-0.39, 7.15, 4.54], "O52": [7.17, 3.37, 2.74], "O53": [10.77, 10.81, 6.53], "O54": [2.12, 0.3, 1.94], "O55": [8.61, 5.14, 1.19], "O56": [8.76, 0.69, 4.69], "O57": [9.37, 1.28, 7.24], "O58": [3.56, 5.47, 10.35], "O59": [3.63, 4.52, 7.63], "O60": [12.64, 12.24, 10.32], "O61": [10.8, 1.99, 11.67], "O62": [3.57, 7.28, 7.94], "O63": [3.97, 2.9, 10.03], "O64": [6.37, 3.26, 7.07], "O65": [7.06, 0.58, 7.3], "O66": [2.55, 4.09, 1.18], "O67": [3.44, 6.8, 5.23], "O68": [3.22, 9.37, 9.68], "O69": [2.2, 11.53, 6.79], "O70": [5.84, 5.68, 6.0], "O71": [1.29, 6.07, 6.66], "O72": [4.59, 11.41, 5.15], "O73": [4.83, 11.02, 2.43], "O74": [0.92, 5.17, 11.52], "O75": [8.89, 7.62, 2.11], "O76": [12.29, 9.37, 11.46], "O77": [0.57, 2.5, 2.91], "O78": [7.6, 6.19, 10.76], "O79": [6.26, 2.19, 9.37], "O80": [4.62, 9.24, 12.29], "O81": [9.64, 3.17, 3.31], "O82": [1.54, 4.19, 9.13], "O83": [4.03, 1.69, 7.37], "O84": [4.74, 5.02, 3.33], "O85": [11.38, 7.35, 1.97], "O86": [6.39, 1.06, 3.55], "O87": [2.25, 7.05, 3.0], "O88": [1.86, 2.34, 11.74], "O89": [3.43, 2.86, 3.23], "O90": [4.37, 5.96, 0.87], "O91": [8.67, 0.84, 1.8], "O92": [1.03, 11.16, 4.41], "O93": [6.87, 7.86, 0.9], "O94": [7.15, 10.0, 2.79], "O95": [8.67, 8.35, 4.41], "O96": [5.46, 3.9, 0.05], "O97": [7.09, 6.17, 3.48], "O98": [10.44, 7.38, 11.3], "O99": [9.7, 11.16, 11.33], "O100": [4.34, -1.3, 7.75], "O101": [11.19, 9.64, 3.36], "O102": [1.41, 8.65, 5.49], "O103": [8.65, 9.69, 7.24], "O104": [8.22, 6.78, 6.69], "Ga105": [9.08, 1.04, 11.5]}}, "gap_in_hse06_ev": 4.34, "gap_in_r2scan_ev": 3.25, "levels": [{"charges": "0/−1", "above_valence_edge_in_hse06_ev": 2.99, "below_conduction_edge_in_hse06_ev": 1.35, "above_valence_edge_in_r2scan_ev": 1.84, "notes_on_hse06": ["Here the spin changes on the atoms beside the Ga, and hardly on the Ga itself."]}, {"charges": "−1/−2", "above_valence_edge_in_hse06_ev": 1.11, "below_conduction_edge_in_hse06_ev": 3.22, "above_valence_edge_in_r2scan_ev": 0.37, "notes_on_hse06": ["Here the spin changes on the atoms beside the Ga, and hardly on the Ga itself."]}, {"charges": "−2/−3", "above_valence_edge_in_hse06_ev": 3.97, "below_conduction_edge_in_hse06_ev": 0.36, "above_valence_edge_in_r2scan_ev": 3.28, "notes_on_hse06": ["Here a carrier lies mainly on the film's atoms beyond the defect's first neighbours at charge −3, in a trap that the film has anyway or that the defect made."]}, {"charges": "−3/−4", "above_valence_edge_in_hse06_ev": 4.18, "below_conduction_edge_in_hse06_ev": 0.15, "above_valence_edge_in_r2scan_ev": 3.48, "notes_on_hse06": ["Here a carrier lies mainly on the film's atoms beyond the defect's first neighbours at charge −3 and −4, in a trap that the film has anyway or that the defect made."]}, {"charges": "0/−2", "above_valence_edge_in_hse06_ev": 2.05, "below_conduction_edge_in_hse06_ev": 2.28, "above_valence_edge_in_r2scan_ev": 1.11}], "vertical_levels": [{"from_charge": "−1", "to_charge": "−2", "above_valence_edge_in_hse06_ev": 3.1, "below_conduction_edge_in_hse06_ev": 1.23}], "gained_by_the_glass_itself_in_r2scan_ev": 0.42, "states_in_hse06": [{"charge": "0", "unpaired_electrons": 0, "carriers": "on or beside the defect", "lowest_of_the_charges_tried_at_fermi_levels": "below 2.05 eV", "formation_energy_in_r2scan_ev": 6.16, "bonds_of_the_added_Ga": "O at 1.79, O at 1.84, O at 1.85, O at 1.86 Å", "new_bonds_between_anions": ["O91–O99 at 1.40 Å"], "other_minima": [{"uncorrected_energy_over_this_in_hse06_ev": 0.77, "unpaired_electrons": 0}], "unpaired_electrons_tried_in_either_method": [0, 2], "starts": {"HSE06": 2, "r²SCAN": 27}, "largest_force_ev_per_angstrom": 0.024, "relaxed_positions_of_atoms_that_moved_over_0.15_angstrom": {"Nb1": [0.71, 10.3, 6.4], "Nb2": [12.14, 1.28, 11.88], "Nb3": [1.71, 6.9, 4.83], "Nb5": [4.76, 4.08, 1.78], "Nb6": [7.46, 4.65, 6.49], "Nb7": [2.14, 2.65, 2.21], "Nb8": [11.5, 4.87, 4.51], "Nb11": [4.15, 11.76, 6.76], "Nb13": [8.26, 4.46, 2.96], "Nb14": [8.74, 11.41, 6.63], "Nb15": [6.32, 11.47, 3.74], "Nb17": [9.04, 0.88, 2.34], "Nb18": [3.42, 7.45, 1.5], "Nb21": [7.88, 2.05, 8.12], "Nb23": [0.26, 10.7, 3.1], "Nb25": [7.11, 8.01, 2.89], "Nb26": [10.28, 7.73, 3.48], "Nb27": [7.57, 8.04, 6.36], "Nb28": [1.54, 10.21, 10.02], "Nb29": [3.44, 11.04, 1.28], "O31": [9.87, 5.49, 3.51], "O32": [2.15, 11.35, 11.6], "O33": [6.31, 8.21, 7.73], "O34": [9.11, 1.6, 9.37], "O35": [7.43, 11.24, 5.3], "O36": [6.25, 8.15, 4.95], "O37": [1.59, 5.12, 4.38], "O38": [5.27, 7.69, 10.23], "O40": [8.44, 3.85, 7.91], "O41": [12.69, 10.25, 8.7], "O42": [7.22, 1.39, 11.6], "O43": [10.96, 4.16, 5.93], "O45": [4.55, 2.2, 1.24], "O47": [11.58, 12.34, 2.2], "O48": [1.86, 10.23, 2.38], "O49": [8.03, 4.05, 4.9], "O50": [4.84, 12.13, 11.58], "O51": [-0.33, 6.62, 4.35], "O52": [6.46, 3.85, 2.38], "O53": [10.68, 11.04, 6.94], "O54": [2.14, 0.88, 1.75], "O56": [9.64, 0.12, 3.84], "O57": [8.66, 1.53, 6.44], "O60": [12.17, 12.22, 10.46], "O61": [10.19, 1.73, 12.13], "O64": [6.23, 3.11, 6.95], "O65": [7.44, -0.03, 7.92], "O66": [2.67, 3.92, 0.92], "O67": [3.54, 7.14, 5.3], "O68": [3.3, 9.67, 9.67], "O69": [2.37, 11.39, 6.65], "O71": [1.4, 6.31, 6.7], "O72": [4.91, 11.88, 5.08], "O73": [4.74, 11.25, 2.53], "O76": [12.44, 9.35, 11.47], "O77": [0.47, 3.12, 2.93], "O80": [4.23, 9.39, 12.65], "O81": [9.05, 2.84, 2.67], "O83": [4.0, 1.58, 7.48], "O84": [4.39, 5.28, 3.3], "O86": [7.1, 0.94, 2.81], "O87": [2.32, 7.4, 3.02], "O88": [1.35, 2.46, 11.32], "O89": [3.5, 3.03, 3.28], "O90": [4.52, 5.93, 0.83], "O91": [8.79, -0.7, 1.29], "O92": [0.76, 11.38, 4.69], "O94": [6.99, 9.92, 3.03], "O95": [8.66, 8.09, 4.43], "O96": [5.41, 3.91, -0.2], "O99": [9.48, 11.0, 11.86], "O100": [4.52, -1.4, 7.48], "O101": [11.04, 9.44, 3.59], "O102": [1.05, 8.74, 5.51], "O103": [8.66, 9.38, 6.84], "O104": [8.31, 6.37, 6.74], "Ga105": [8.91, 0.94, 11.02]}}, {"charge": "−1", "unpaired_electrons": 1, "carriers": "on or beside the defect", "formation_energy_in_r2scan_ev": 8.0, "correction_included_in_hse06_ev": 0.1, "bonds_of_the_added_Ga": "O at 1.82, O at 1.85, O at 1.90, O at 1.97, O at 2.17 Å", "atoms_with_most_spin": [{"atom": "O42", "spin": 0.85, "from_the_added_atom_angstrom": 2.2, "bonds": "Nb at 1.98, Ga at 2.17 Å"}, {"atom": "O79", "spin": 0.11, "from_the_added_atom_angstrom": 3.8, "bonds": "Nb at 2.03, Nb at 2.05, Nb at 2.21 Å"}], "other_minima": [{"uncorrected_energy_over_this_in_hse06_ev": -0.31, "unpaired_electrons": 1, "carriers": "some trapped elsewhere in the film"}, {"uncorrected_energy_over_this_in_hse06_ev": 0.88, "unpaired_electrons": 1, "carriers": "some trapped elsewhere in the film"}], "unpaired_electrons_tried_in_either_method": [1], "starts": {"HSE06": 5, "r²SCAN": 17}, "largest_force_ev_per_angstrom": 0.021, "relaxed_positions_of_atoms_that_moved_over_0.15_angstrom": {"Nb1": [0.69, 10.36, 6.16], "Nb2": [12.16, 1.25, 11.92], "Nb3": [1.79, 6.86, 4.85], "Nb5": [4.71, 3.99, 1.85], "Nb6": [7.53, 4.66, 6.62], "Nb7": [1.98, 2.51, 2.05], "Nb8": [11.5, 4.95, 4.46], "Nb13": [8.19, 4.56, 3.04], "Nb14": [8.76, 11.44, 6.42], "Nb15": [6.25, 11.51, 3.81], "Nb17": [9.04, 0.99, 2.7], "Nb18": [3.47, 7.42, 1.48], "Nb21": [7.99, 1.9, 8.18], "Nb23": [0.71, 10.64, 2.69], "Nb24": [4.54, 8.61, 8.81], "Nb27": [7.53, 8.11, 6.49], "Nb28": [1.37, 10.35, 9.87], "Nb29": [3.47, 10.91, 1.31], "O30": [5.17, 7.73, 2.9], "O31": [9.89, 5.59, 3.51], "O32": [1.89, 11.1, 12.43], "O33": [6.26, 8.3, 7.81], "O34": [9.15, 1.36, 9.45], "O35": [7.21, 11.06, 5.39], "O36": [6.35, 8.17, 4.99], "O37": [1.61, 5.09, 4.4], "O38": [5.19, 7.65, 10.25], "O40": [8.49, 3.77, 7.98], "O41": [12.58, 10.44, 8.61], "O42": [7.28, 1.25, 11.3], "O43": [10.94, 4.24, 5.88], "O45": [4.95, 2.05, 1.28], "O47": [11.34, 12.46, 2.33], "O48": [2.36, 9.9, 2.77], "O49": [8.09, 4.13, 5.0], "O50": [4.66, 12.21, 11.65], "O51": [-0.24, 6.71, 4.28], "O52": [6.54, 3.89, 2.37], "O53": [10.67, 10.97, 6.8], "O54": [2.06, 0.68, 2.18], "O56": [9.16, 0.04, 4.23], "O57": [8.84, 1.52, 6.5], "O60": [13.57, 12.52, 10.54], "O61": [10.65, 2.27, 11.72], "O64": [6.29, 3.09, 6.99], "O65": [7.37, 0.06, 7.73], "O66": [2.89, 3.8, 0.86], "O67": [3.6, 7.12, 5.32], "O68": [3.14, 9.63, 9.69], "O69": [2.24, 11.55, 6.5], "O71": [1.46, 6.21, 6.71], "O72": [4.79, 11.94, 5.08], "O73": [4.8, 11.24, 2.51], "O75": [8.97, 7.76, 2.04], "O76": [12.47, 9.27, 11.41], "O77": [0.46, 3.17, 2.86], "O80": [4.38, 9.37, 12.55], "O81": [9.08, 2.87, 2.85], "O83": [4.03, 1.56, 7.5], "O84": [4.56, 5.16, 3.42], "O86": [6.97, 1.08, 3.12], "O87": [2.42, 7.22, 3.0], "O88": [1.65, 2.41, 11.82], "O89": [3.47, 2.98, 3.05], "O90": [4.52, 5.89, 0.91], "O91": [8.53, 0.12, 1.16], "O92": [0.66, 11.27, 4.43], "O94": [7.06, 9.98, 2.98], "O95": [8.79, 8.21, 4.4], "O96": [5.35, 3.87, -0.19], "O99": [11.4, 11.62, 11.24], "O100": [4.28, -1.47, 7.42], "O102": [1.14, 8.71, 5.52], "O103": [8.66, 9.45, 6.92], "O104": [8.29, 6.43, 6.88], "Ga105": [9.42, 0.92, 11.2]}}, {"charge": "−2", "unpaired_electrons": 0, "lowest_of_the_charges_tried_at_fermi_levels": "above 2.05 eV and below 3.97 eV", "formation_energy_in_r2scan_ev": 8.37, "correction_included_in_hse06_ev": 0.21, "bonds_of_the_added_Ga": "O at 1.83, O at 1.85, O at 1.86, O at 1.87 Å", "unpaired_electrons_tried_in_either_method": [0, 2], "starts": {"HSE06": 2, "r²SCAN": 13}, "largest_force_ev_per_angstrom": 0.026, "relaxed_positions_of_atoms_that_moved_over_0.15_angstrom": {"Nb1": [0.69, 10.32, 6.16], "Nb2": [12.11, 1.19, 11.87], "Nb3": [1.73, 6.8, 4.86], "Nb4": [5.17, 5.52, -1.19], "Nb5": [4.62, 4.07, 1.89], "Nb6": [7.49, 4.62, 6.62], "Nb7": [2.06, 2.48, 2.05], "Nb8": [11.47, 4.86, 4.4], "Nb11": [4.05, 11.76, 6.71], "Nb13": [8.13, 4.53, 3.03], "Nb14": [8.76, 11.41, 6.44], "Nb15": [6.28, 11.48, 3.8], "Nb17": [9.1, 0.94, 2.72], "Nb20": [0.54, 7.12, 11.33], "Nb21": [7.92, 1.85, 8.23], "Nb25": [7.2, 8.1, 2.97], "Nb26": [10.4, 7.86, 3.38], "Nb27": [7.58, 8.05, 6.49], "Nb28": [1.46, 10.37, 9.86], "Nb29": [3.54, 10.94, 1.24], "O30": [5.16, 7.77, 2.96], "O31": [9.85, 5.47, 3.47], "O32": [2.0, 11.12, 12.39], "O33": [6.3, 8.28, 7.8], "O34": [9.06, 1.35, 9.54], "O35": [7.21, 11.05, 5.42], "O36": [6.38, 8.17, 5.0], "O37": [1.56, 5.03, 4.43], "O38": [5.22, 7.66, 10.24], "O40": [8.43, 3.71, 7.99], "O41": [12.64, 10.44, 8.61], "O42": [7.23, 1.68, 11.62], "O43": [10.9, 4.12, 5.8], "O45": [4.4, 2.15, 1.24], "O47": [11.4, 12.45, 2.32], "O48": [2.41, 9.81, 2.71], "O49": [8.03, 4.09, 4.99], "O50": [4.85, 12.1, 11.57], "O51": [-0.28, 6.64, 4.25], "O52": [6.43, 3.82, 2.39], "O53": [10.69, 11.0, 6.81], "O54": [2.12, 0.63, 2.2], "O55": [8.45, 5.18, 1.21], "O56": [9.18, -0.01, 4.24], "O57": [8.74, 1.49, 6.49], "O60": [13.62, 12.54, 10.49], "O61": [10.62, 2.28, 11.7], "O64": [6.19, 3.12, 6.93], "O65": [7.42, -0.04, 7.81], "O66": [2.75, 4.02, 0.96], "O67": [3.55, 7.12, 5.36], "O68": [3.22, 9.64, 9.71], "O69": [2.26, 11.5, 6.46], "O71": [1.44, 6.17, 6.74], "O72": [4.82, 11.95, 5.06], "O73": [4.86, 11.23, 2.5], "O75": [8.97, 7.74, 2.04], "O76": [12.52, 9.26, 11.4], "O77": [0.48, 3.1, 2.82], "O78": [7.49, 6.3, 10.74], "O80": [4.42, 9.38, 12.53], "O81": [9.03, 2.82, 2.82], "O83": [3.96, 1.56, 7.48], "O84": [4.52, 5.21, 3.48], "O86": [6.98, 1.04, 3.09], "O87": [2.37, 7.19, 3.06], "O88": [1.72, 2.39, 11.8], "O89": [3.38, 3.08, 3.17], "O90": [4.49, 5.96, 0.96], "O91": [8.62, 0.09, 1.16], "O92": [0.71, 11.21, 4.41], "O94": [7.12, 9.96, 3.0], "O95": [8.8, 8.16, 4.4], "O96": [5.33, 3.92, -0.12], "O99": [11.56, 11.56, 11.28], "O100": [4.31, -1.47, 7.39], "O101": [11.26, 9.56, 3.24], "O102": [1.07, 8.65, 5.54], "O103": [8.71, 9.38, 6.91], "O104": [8.33, 6.37, 6.89], "Ga105": [9.04, 1.34, 11.37]}}, {"charge": "−3", "unpaired_electrons": 1, "carriers": "some trapped elsewhere in the film", "lowest_of_the_charges_tried_at_fermi_levels": "above 3.97 eV and below 4.18 eV", "formation_energy_in_r2scan_ev": 11.66, "correction_included_in_hse06_ev": 0.36, "bonds_of_the_added_Ga": "O at 1.83, O at 1.86, O at 1.86, O at 1.87 Å", "atoms_with_most_spin": [{"atom": "Nb13", "spin": 0.56, "from_the_added_atom_angstrom": 4.8, "bonds": "O at 1.96, O at 1.97, O at 2.00, O at 2.04, O at 2.06, O at 2.09 Å"}], "unpaired_electrons_tried_in_either_method": [1], "starts": {"HSE06": 2, "r²SCAN": 16}, "largest_force_ev_per_angstrom": 0.028, "relaxed_positions_of_atoms_that_moved_over_0.15_angstrom": {"Nb1": [0.68, 10.35, 6.16], "Nb2": [12.09, 1.18, 11.89], "Nb3": [1.75, 6.82, 4.87], "Nb4": [5.18, 5.51, -1.2], "Nb5": [4.66, 4.05, 1.85], "Nb6": [7.46, 4.64, 6.66], "Nb7": [2.08, 2.5, 2.07], "Nb8": [11.51, 4.87, 4.44], "Nb11": [4.03, 11.77, 6.7], "Nb13": [8.15, 4.54, 3.06], "Nb14": [8.75, 11.41, 6.45], "Nb15": [6.28, 11.46, 3.8], "Nb17": [9.08, 0.95, 2.74], "Nb18": [3.42, 7.43, 1.5], "Nb19": [2.24, 5.77, 8.34], "Nb21": [7.88, 1.88, 8.22], "Nb22": [2.27, 4.07, 10.87], "Nb23": [0.75, 10.59, 2.68], "Nb25": [7.17, 8.09, 2.93], "Nb26": [10.37, 7.79, 3.41], "Nb27": [7.58, 8.09, 6.46], "Nb28": [1.46, 10.36, 9.87], "Nb29": [3.5, 10.94, 1.29], "O30": [5.16, 7.77, 2.91], "O31": [9.92, 5.56, 3.53], "O32": [1.95, 11.09, 12.43], "O33": [6.28, 8.32, 7.77], "O34": [8.99, 1.36, 9.56], "O35": [7.21, 11.01, 5.42], "O36": [6.35, 8.17, 4.98], "O37": [1.59, 5.05, 4.43], "O38": [5.21, 7.65, 10.22], "O40": [8.43, 3.72, 8.02], "O41": [12.66, 10.46, 8.61], "O42": [7.19, 1.65, 11.65], "O43": [10.95, 4.12, 5.84], "O45": [4.31, 2.15, 1.2], "O47": [11.37, 12.45, 2.34], "O48": [2.38, 9.87, 2.79], "O49": [8.04, 4.12, 5.07], "O50": [4.81, 12.07, 11.59], "O51": [-0.25, 6.67, 4.29], "O52": [6.36, 3.8, 2.42], "O53": [10.67, 11.01, 6.85], "O54": [2.12, 0.64, 2.18], "O55": [8.44, 5.18, 1.19], "O56": [9.17, 0.0, 4.27], "O57": [8.76, 1.49, 6.52], "O60": [13.64, 12.53, 10.53], "O61": [10.59, 2.27, 11.71], "O64": [6.22, 3.05, 6.97], "O65": [7.37, -0.02, 7.77], "O66": [2.68, 4.04, 0.96], "O67": [3.57, 7.17, 5.34], "O68": [3.22, 9.63, 9.71], "O69": [2.23, 11.55, 6.43], "O71": [1.46, 6.19, 6.74], "O72": [4.82, 11.95, 5.06], "O73": [4.86, 11.21, 2.5], "O76": [12.51, 9.26, 11.39], "O77": [0.49, 3.11, 2.84], "O78": [7.47, 6.26, 10.72], "O80": [4.34, 9.36, 12.57], "O81": [9.05, 2.82, 2.84], "O83": [3.95, 1.55, 7.48], "O84": [4.44, 5.27, 3.42], "O86": [6.97, 1.04, 3.11], "O87": [2.37, 7.22, 3.04], "O88": [1.68, 2.38, 11.78], "O89": [3.38, 3.06, 3.19], "O90": [4.52, 5.95, 0.9], "O91": [8.6, 0.1, 1.18], "O92": [0.64, 11.23, 4.42], "O94": [7.13, 9.95, 2.98], "O95": [8.78, 8.16, 4.42], "O96": [5.32, 3.89, -0.16], "O99": [11.55, 11.57, 11.26], "O100": [4.26, -1.47, 7.38], "O101": [11.25, 9.51, 3.27], "O102": [1.08, 8.69, 5.55], "O103": [8.72, 9.4, 6.92], "O104": [8.27, 6.42, 6.89], "Ga105": [9.0, 1.34, 11.39]}}, {"charge": "−4", "unpaired_electrons": 2, "carriers": "some trapped elsewhere in the film", "lowest_of_the_charges_tried_at_fermi_levels": "above 4.18 eV", "formation_energy_in_r2scan_ev": 15.13, "correction_included_in_hse06_ev": 0.44, "bonds_of_the_added_Ga": "O at 1.83, O at 1.86, O at 1.87, O at 1.87 Å", "atoms_with_most_spin": [{"atom": "Nb13", "spin": 0.56, "from_the_added_atom_angstrom": 4.8, "bonds": "O at 1.97, O at 1.97, O at 1.98, O at 2.05, O at 2.07, O at 2.08 Å"}, {"atom": "Nb18", "spin": 0.4, "from_the_added_atom_angstrom": 7.9, "bonds": "O at 1.89, O at 1.93, O at 1.93, O at 1.97, O at 2.09 Å"}, {"atom": "Nb3", "spin": 0.15, "from_the_added_atom_angstrom": 9.2, "bonds": "O at 1.84, O at 1.93, O at 1.93, O at 2.04, O at 2.09, O at 2.09 Å"}, {"atom": "Nb29", "spin": 0.1, "from_the_added_atom_angstrom": 5.9, "bonds": "O at 1.86, O at 1.87, O at 1.92, O at 2.10, O at 2.11, O at 2.17 Å"}], "other_minima": [{"uncorrected_energy_over_this_in_hse06_ev": 0.24, "unpaired_electrons": 0}], "unpaired_electrons_tried_in_either_method": [0, 2], "starts": {"HSE06": 3, "r²SCAN": 31}, "largest_force_ev_per_angstrom": 0.024, "relaxed_positions_of_atoms_that_moved_over_0.15_angstrom": {"Nb1": [0.68, 10.37, 6.15], "Nb2": [12.1, 1.2, 11.89], "Nb3": [1.75, 6.86, 4.83], "Nb5": [4.67, 4.05, 1.84], "Nb6": [7.46, 4.64, 6.65], "Nb7": [2.08, 2.52, 2.06], "Nb8": [11.52, 4.87, 4.45], "Nb11": [4.03, 11.79, 6.7], "Nb13": [8.17, 4.56, 3.04], "Nb14": [8.74, 11.41, 6.44], "Nb15": [6.27, 11.46, 3.78], "Nb17": [9.07, 0.95, 2.73], "Nb18": [3.54, 7.45, 1.58], "Nb20": [0.77, 7.14, 11.41], "Nb21": [7.88, 1.88, 8.2], "Nb23": [0.75, 10.61, 2.68], "Nb26": [10.39, 7.79, 3.41], "Nb27": [7.58, 8.11, 6.42], "Nb28": [1.44, 10.36, 9.86], "Nb29": [3.49, 10.96, 1.26], "O30": [5.15, 7.79, 2.87], "O31": [9.92, 5.55, 3.55], "O32": [1.93, 11.08, 12.42], "O33": [6.27, 8.33, 7.72], "O34": [9.0, 1.37, 9.54], "O35": [7.2, 10.99, 5.42], "O36": [6.32, 8.16, 4.95], "O37": [1.6, 5.06, 4.42], "O38": [5.23, 7.66, 10.2], "O40": [8.44, 3.73, 8.01], "O41": [12.65, 10.48, 8.59], "O42": [7.21, 1.66, 11.64], "O43": [10.98, 4.11, 5.86], "O45": [4.32, 2.15, 1.2], "O46": [5.86, 4.86, 8.95], "O47": [11.36, 12.45, 2.34], "O48": [2.39, 9.89, 2.79], "O49": [8.05, 4.12, 5.06], "O50": [4.83, 12.08, 11.57], "O51": [-0.27, 6.67, 4.32], "O52": [6.37, 3.8, 2.4], "O53": [10.67, 11.02, 6.84], "O54": [2.11, 0.65, 2.17], "O56": [9.16, 0.0, 4.26], "O57": [8.74, 1.5, 6.5], "O58": [3.53, 5.41, 10.21], "O60": [13.64, 12.53, 10.53], "O61": [10.6, 2.3, 11.72], "O64": [6.23, 3.05, 6.97], "O65": [7.38, -0.02, 7.78], "O66": [2.7, 4.05, 0.96], "O67": [3.58, 7.18, 5.33], "O68": [3.2, 9.61, 9.69], "O69": [2.23, 11.57, 6.43], "O71": [1.46, 6.2, 6.74], "O72": [4.83, 11.95, 5.07], "O73": [4.87, 11.22, 2.5], "O76": [12.45, 9.31, 11.36], "O77": [0.49, 3.12, 2.84], "O79": [6.25, 2.07, 9.29], "O80": [4.34, 9.39, 12.57], "O81": [9.04, 2.81, 2.85], "O83": [3.96, 1.57, 7.47], "O84": [4.44, 5.29, 3.38], "O86": [6.97, 1.03, 3.1], "O87": [2.36, 7.25, 3.04], "O88": [1.7, 2.38, 11.77], "O89": [3.4, 3.07, 3.18], "O90": [4.54, 5.96, 0.87], "O91": [8.61, 0.1, 1.16], "O92": [0.65, 11.27, 4.42], "O94": [7.13, 9.96, 2.98], "O95": [8.76, 8.16, 4.42], "O96": [5.33, 3.89, -0.17], "O99": [11.53, 11.62, 11.23], "O100": [4.26, -1.45, 7.39], "O101": [11.26, 9.53, 3.28], "O102": [1.09, 8.71, 5.54], "O103": [8.73, 9.4, 6.92], "O104": [8.26, 6.43, 6.87], "Ga105": [9.03, 1.35, 11.37]}}], "notes_on_the_results": {"warnings": ["A later check found that this learned potential's quench tends to leave Nb₂O₅ too open. We haven't tested how that affects the defects."]}}